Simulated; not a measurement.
{"material": "amorphous SiO₂/largely crystalline HfO₂ with an oxide layer of 75% Dy and 25% Ca", "family": "dipole layers between amorphous silica and largely crystalline hafnia", "design": {"dopant": "Ca", "codopant": "Dy", "share": 75}, "added_cations_1e14_per_cm2": {"Ca": 1.81, "Dy": 5.44}, "method": "Learned potentials made this structure. NEP89 quenched the two films, and PET-MAD relaxed them, and then, with every mass set to 25 u, melted the middle of the stack at 5000 K, held it at 3200 K for 4.5 ps, cooled it to 1400 K in 9 ps and then to 100 K, and relaxed it. r²SCAN in our DFT code at 500 eV (PAW, Γ point, dipole correction) then relaxed it for up to 12 steps, towards 0.12 eV/Å. Atoms tagged 0 stayed where the potentials put them, and those tagged 2 moved as one body. The undoped stacks' and crystalline oxides' values were calculated beforehand in our DFT code, with the same PAW files. A threshold shift is the vacuum step of a blank, which is the same stack with a layer of HfO₂, less this stack's. The learned potential is poor for open 4f shells, so it melted Y in place of Dy, and only the DFT relaxation tells the two apart. There Dy is trivalent, with its 4f electrons held in the core, so their levels are left out of the gap.", "check_against_measurements": "This method missed its check: for six elements, differences between mean shifts were 0.32 V off, where 0.25 was allowed and predicting no change gives 0.44. That supports a large change's direction, and not its size. The other quantities are unchecked. No measured shift was compared for Ca. Measured with Dy alone, in other stacks: about −0.25 V from a 1 nm cap, of which an unknown share reached the interface (Van Elshocht et al., Journal of Vacuum Science and Technology B 27, 209, 2009).", "limits": "There is no silicon channel, gate metal or fixed charge, and the layer was put at the interface by hand. The potentials have no explicit long-range electrostatics. PET-MAD's energies favour large dipoles more than r²SCAN's do, so it probably exaggerates differences between layers. The slab's free faces can set its gap. The melt's height is fixed by an assumed volume for each oxide, which the added thickness mostly repeats.", "note": "This is one small glass. Its step scatters from glass to glass by 0.6 to 1.2 V, depending on the layer, so only the mean of many is a prediction. A state's shares are as our DFT code divides it among the atoms, and another division would give other shares.", "caution": "Some of these results are doubtful; see the notes after them.", "zero_of_the_shifts": "The blank only adds HfO₂ to HfO₂, which should shift nothing, yet its vacuum step lies 0.26 ± 0.05 V from that of the stack with no layer, for an unknown cause. So the zero of these shifts is unsure by about that much, and those from the blank were mostly more negative than the measured ones.", "threshold_shift_of_all_cells_V": {"mean": -0.595, "standard_error": 0.078, "cells": 128, "mean_from_the_stack_with_no_layer": -0.33}, "r2SCAN": {"vacuum_step_hafnia_less_silica_eV": -0.538, "slab_gap_eV": 4.357, "highest_filled_state_shares": {"Si": 0.0, "O": 0.94, "Hf": 0.02, "Dy": 0.03, "Ca": 0.0}, "lowest_empty_state_shares": {"Si": 0.27, "O": 0.66, "Hf": 0.02, "Dy": 0.02, "Ca": 0.02}, "threshold_shift_V": -1.436, "largest_force_left_eV_per_angstrom": 0.054, "dopants": {"Ca": {"effective_coordination_number": 4.72, "oxygen_bond_angstrom": 2.329, "share_of_its_oxygens_on_Si": 0.9, "share_of_its_oxygens_on_Hf": 0.2}, "Dy": {"effective_coordination_number": 5.57, "oxygen_bond_angstrom": 2.263, "share_of_its_oxygens_on_Si": 0.59, "share_of_its_oxygens_on_Hf": 0.52}}, "Si_O_Si_bridges": 39, "oxygens_on_one_Si": 18, "O_O_bonds": 0}, "structure_from_the_learned_potentials": {"cell_angstrom": [10.5, 10.5, 29.0], "elements": "Si Si O O O Si O Si Si O O Si O O Si O O O O O O Si O O Si Si Si Si O O O Si O O O O Si O Si O O O O O Si O O O Si O O Si O Si O O Si O O O Si O Si O O O O O Si O Si O O O O Hf O Hf O Hf O O Hf O Hf Hf O O Hf O O O Hf O Hf O Hf O O O Hf O Hf O Hf Hf O Hf O O O O O O O O O O O O Hf O O O O Hf Hf O O Hf O O O Hf Hf Hf O Hf O O Hf O O O Dy Dy O O O O Dy Dy O O O Dy O Ca O Dy O O Ca", "tags": "0110110001000111101101101011110110011101111111001001001110100000110001002121111122221222211212122111112211122121112121212212121212222122211122111111111111111111111", "positions_angstrom": [[5.265, 9.789, 6.2], [7.506, 5.831, 9.272], [10.207, 5.204, 12.935], [4.364, 3.748, 6.604], [8.497, 5.097, 10.384], [3.226, 5.174, 12.883], [2.082, 4.79, 7.255], [4.171, 7.804, 8.213], [0.012, 1.104, 6.926], [2.861, 9.135, 11.763], [4.382, 6.175, 7.932], [0.307, 8.926, 5.935], [2.952, 1.602, 7.41], [0.344, 2.148, 18.149], [0.73, 8.261, 15.744], [7.35, 0.787, 12.895], [2.554, 5.403, 14.331], [5.263, 8.869, 7.577], [8.349, 2.733, 9.162], [10.213, 0.617, 13.512], [6.665, 4.502, 8.725], [3.028, 7.624, 11.032], [1.784, 2.924, 9.14], [0.81, 10.486, 6.038], [1.159, 1.35, 13.616], [8.231, 9.89, 6.172], [0.59, 4.027, 12.289], [7.78, 8.438, 10.776], [0.574, 2.94, 13.544], [2.139, 1.047, 12.333], [0.596, 0.721, 8.425], [5.704, 4.492, 14.318], [3.815, 9.851, 18.241], [3.448, 6.298, 5.564], [4.139, 8.991, 5.274], [8.453, 8.166, 12.23], [3.221, 0.206, 11.45], [6.934, 9.826, 10.73], [2.056, 1.378, 8.743], [1.557, 7.21, 10.643], [9.132, 8.403, 9.784], [0.471, 8.477, 14.151], [6.934, 7.082, 10.215], [6.542, 2.127, 10.749], [9.386, 3.814, 9.834], [4.784, 0.492, 11.774], [1.498, 8.148, 5.144], [10.365, 4.466, 8.731], [7.029, 0.687, 16.726], [6.758, 9.815, 5.513], [2.825, 8.132, 7.355], [6.68, 2.9, 9.316], [8.307, 6.558, 8.024], [2.994, 7.885, 5.747], [4.06, 7.958, 9.801], [2.846, 0.553, 9.887], [6.422, 0.689, 11.593], [8.932, 0.849, 6.563], [1.255, 6.736, 16.064], [9.318, 9.075, 5.246], [3.603, 5.219, 6.824], [0.397, 2.699, 6.816], [4.455, 2.186, 7.211], [5.073, 0.924, 6.374], [2.126, 4.373, 11.942], [10.226, 3.279, 11.108], [5.297, 2.321, 8.61], [10.45, 8.149, 7.353], [1.056, 3.74, 7.925], [3.675, 6.551, 12.09], [9.045, 8.014, 8.183], [8.076, 9.159, 7.605], [2.02, 5.665, 23.796], [7.186, 10.014, 17.939], [9.015, 5.665, 23.793], [7.077, 7.042, 15.838], [8.905, 1.892, 19.73], [3.722, 5.918, 19.762], [7.081, 3.766, 13.856], [5.423, 8.415, 18.358], [9.008, 2.855, 23.852], [2.014, 0.414, 23.802], [0.266, 1.706, 23.43], [0.27, 0.453, 21.847], [9.101, 3.364, 18.089], [9.022, 9.544, 22.333], [9.02, 0.416, 23.804], [0.266, 3.179, 22.044], [3.767, 6.955, 23.428], [0.332, 4.67, 18.119], [5.46, 4.575, 20.076], [5.517, 8.104, 23.856], [7.306, 5.866, 19.666], [5.513, 0.414, 23.789], [9.142, 8.586, 18.437], [7.275, 0.447, 21.846], [2.018, 4.292, 22.325], [8.953, 7.095, 19.908], [3.474, 4.72, 18.042], [2.013, 4.536, 20.207], [7.219, 0.735, 19.737], [8.201, 0.688, 15.632], [9.013, 4.29, 22.327], [7.253, 5.701, 21.846], [0.222, 5.958, 19.751], [3.79, 0.739, 19.746], [3.441, 2.014, 17.916], [5.51, 4.294, 22.329], [2.02, 2.857, 23.853], [7.379, 7.436, 17.953], [2.017, 8.107, 23.854], [9.712, 8.656, 16.34], [2.1, 9.84, 20.231], [5.504, 1.828, 19.676], [7.272, 8.425, 22.044], [9.043, 4.558, 20.115], [5.512, 5.662, 23.807], [8.879, 9.832, 20.132], [3.755, 0.445, 21.841], [1.984, 7.058, 20.121], [5.518, 9.536, 22.325], [5.51, 2.855, 23.853], [3.553, 7.34, 18.27], [3.768, 8.421, 22.036], [0.274, 9.926, 18.425], [3.762, 1.705, 23.422], [1.946, 3.287, 18.602], [3.764, 3.169, 22.028], [5.178, 7.51, 16.532], [7.266, 6.954, 23.43], [0.27, 8.425, 22.034], [0.272, 5.702, 21.841], [7.26, 3.175, 22.034], [0.191, 0.838, 19.76], [0.27, 6.958, 23.424], [2.019, 9.543, 22.327], [3.772, 5.698, 21.845], [1.953, 8.588, 18.66], [2.032, 1.863, 20.055], [5.548, 7.05, 19.788], [7.263, 1.708, 23.425], [9.022, 8.105, 23.856], [5.576, 9.791, 20.146], [0.295, 7.435, 18.352], [3.518, 6.12, 16.222], [5.455, 3.389, 17.98], [7.058, 8.738, 15.075], [1.959, 9.102, 16.478], [4.579, 4.287, 13.126], [5.517, 0.79, 16.234], [8.605, 2.258, 14.194], [3.372, 0.427, 16.312], [7.392, 4.638, 18.068], [1.999, 1.231, 14.947], [5.104, 4.246, 15.825], [0.04, 5.147, 15.195], [7.333, 1.993, 17.722], [8.002, 5.87, 12.873], [8.758, 6.298, 15.004], [8.851, 9.438, 14.281], [9.331, 3.455, 16.053], [6.078, 6.09, 14.301], [0.35, 8.471, 11.859]]}, "structure_after_r2SCAN": {"cell_angstrom": [10.5, 10.5, 29.0], "elements": "Si Si O O O Si O Si Si O O Si O O Si O O O O O O Si O O Si Si Si Si O O O Si O O O O Si O Si O O O O O Si O O O Si O O Si O Si O O Si O O O Si O Si O O O O O Si O Si O O O O Hf O Hf O Hf O O Hf O Hf Hf O O Hf O O O Hf O Hf O Hf O O O Hf O Hf O Hf Hf O Hf O O O O O O O O O O O O Hf O O O O Hf Hf O O Hf O O O Hf Hf Hf O Hf O O Hf O O O Dy Dy O O O O Dy Dy O O O Dy O Ca O Dy O O Ca", "tags": "0110110001000111101101101011110110011101111111001001001110100000110001002121111122221222211212122111112211122121112121212212121212222122211122111111111111111111111", "positions_angstrom": [[5.265, 9.789, 6.2], [7.479, 5.835, 9.241], [10.07, 5.198, 12.815], [4.364, 3.748, 6.604], [8.473, 5.097, 10.337], [3.058, 5.129, 12.689], [2.082, 4.79, 7.255], [4.171, 7.804, 8.213], [0.012, 1.104, 6.926], [2.827, 9.148, 11.749], [4.382, 6.175, 7.932], [0.307, 8.926, 5.935], [2.952, 1.602, 7.41], [0.053, 2.134, 17.869], [0.524, 8.265, 15.48], [7.294, 0.685, 12.784], [2.36, 5.306, 14.124], [5.263, 8.869, 7.577], [8.32, 2.725, 9.074], [10.086, 0.641, 13.233], [6.665, 4.502, 8.725], [2.936, 7.667, 10.96], [1.787, 2.922, 9.134], [0.81, 10.486, 6.038], [1.009, 1.369, 13.467], [8.231, 9.89, 6.172], [0.463, 4.029, 12.189], [7.668, 8.456, 10.689], [0.472, 2.965, 13.445], [2.085, 1.079, 12.255], [0.596, 0.721, 8.425], [5.544, 4.479, 14.036], [3.572, 9.826, 17.947], [3.448, 6.298, 5.564], [4.139, 8.991, 5.274], [8.308, 8.186, 12.139], [3.176, 0.21, 11.421], [6.822, 9.835, 10.577], [2.056, 1.378, 8.743], [1.476, 7.348, 10.475], [9.078, 8.422, 9.768], [0.29, 8.506, 13.897], [6.863, 7.08, 10.138], [6.54, 2.129, 10.718], [9.336, 3.8, 9.774], [4.733, 0.512, 11.735], [1.498, 8.148, 5.144], [10.365, 4.466, 8.731], [6.814, 0.69, 16.438], [6.758, 9.815, 5.513], [2.825, 8.132, 7.355], [6.671, 2.903, 9.292], [8.307, 6.558, 8.024], [2.994, 7.885, 5.747], [4.042, 7.991, 9.788], [2.845, 0.525, 9.849], [6.356, 0.67, 11.501], [8.932, 0.849, 6.563], [1.066, 6.754, 15.8], [9.318, 9.075, 5.246], [3.603, 5.219, 6.824], [0.397, 2.699, 6.816], [4.455, 2.186, 7.211], [5.073, 0.924, 6.374], [1.96, 4.377, 11.716], [10.106, 3.206, 11.051], [5.297, 2.321, 8.61], [10.45, 8.149, 7.353], [1.056, 3.74, 7.925], [3.514, 6.536, 11.978], [9.045, 8.014, 8.183], [8.076, 9.159, 7.605], [1.739, 5.628, 23.471], [6.915, 9.999, 17.628], [8.734, 5.628, 23.467], [6.816, 7.029, 15.555], [8.629, 1.861, 19.456], [3.45, 5.879, 19.444], [6.911, 3.732, 13.58], [5.162, 8.394, 18.074], [8.728, 2.818, 23.527], [1.733, 0.377, 23.477], [-0.015, 1.669, 23.105], [-0.011, 0.416, 21.521], [8.809, 3.334, 17.837], [8.741, 9.507, 22.007], [8.739, 0.379, 23.478], [-0.015, 3.142, 21.718], [3.486, 6.918, 23.103], [0.08, 4.662, 17.739], [5.169, 4.538, 19.742], [5.236, 8.067, 23.53], [7.032, 5.859, 19.353], [5.232, 0.377, 23.463], [8.88, 8.557, 18.138], [6.994, 0.41, 21.52], [1.737, 4.255, 21.999], [8.686, 7.06, 19.6], [3.21, 4.688, 17.715], [1.729, 4.497, 19.868], [6.949, 0.706, 19.434], [8.042, 0.703, 15.411], [8.732, 4.253, 22.001], [6.972, 5.664, 21.521], [-0.039, 5.919, 19.419], [3.52, 0.721, 19.437], [3.196, 1.972, 17.607], [5.229, 4.257, 22.003], [1.739, 2.82, 23.528], [7.104, 7.415, 17.663], [1.736, 8.07, 23.529], [9.506, 8.654, 16.061], [1.839, 9.816, 19.911], [5.237, 1.797, 19.376], [6.991, 8.388, 21.718], [8.793, 4.521, 19.776], [5.232, 5.625, 23.481], [8.596, 9.795, 19.815], [3.474, 0.408, 21.516], [1.716, 7.023, 19.805], [5.237, 9.499, 22.0], [5.229, 2.818, 23.528], [3.309, 7.317, 17.977], [3.487, 8.384, 21.71], [0.007, 9.898, 18.134], [3.481, 1.668, 23.097], [1.681, 3.242, 18.266], [3.483, 3.132, 21.702], [4.917, 7.55, 16.206], [6.986, 6.917, 23.105], [-0.011, 8.388, 21.708], [-0.009, 5.665, 21.516], [6.979, 3.138, 21.708], [-0.078, 0.814, 19.452], [-0.011, 6.921, 23.099], [1.738, 9.506, 22.001], [3.491, 5.661, 21.519], [1.69, 8.556, 18.357], [1.768, 1.843, 19.735], [5.277, 7.016, 19.492], [6.982, 1.671, 23.099], [8.741, 8.068, 23.53], [5.312, 9.751, 19.83], [0.026, 7.408, 18.05], [3.296, 6.113, 15.958], [5.194, 3.367, 17.694], [6.876, 8.72, 14.81], [1.737, 9.107, 16.214], [4.399, 4.219, 12.877], [5.33, 0.822, 15.884], [8.473, 2.275, 13.978], [3.22, 0.373, 16.025], [7.11, 4.627, 17.773], [1.741, 1.248, 14.851], [4.951, 4.301, 15.552], [-0.173, 5.106, 15.097], [7.077, 1.983, 17.452], [7.91, 5.877, 12.717], [8.55, 6.244, 14.869], [8.664, 9.488, 14.057], [9.062, 3.412, 15.811], [5.921, 6.076, 13.955], [0.228, 8.587, 11.678]]}, "notes_on_the_results": {"known_limit": "Where our DFT code holds a lanthanide's 4f shell in the core, it uses pslibrary's PAW files with an added f projector. That projector was set by agreement with VASP, so a repeat in VASP isn't wholly independent. "}, "run_times": ["melt and quench of 2 cells with the learned potential PET-MAD, 64 runs (163 atoms): 2,611 to 8,496 s each on 4 vCPUs (AMD EPYC, Intel Xeon).", "r²SCAN relaxation in our DFT code, 128 runs (163 atoms): 133 to 1,072 s each on 16 vCPUs (AMD EPYC, Intel Xeon).", "HSE06 single point in our DFT code, 4 runs (163 atoms): 507 to 1,267 s each on 16 vCPUs (AMD EPYC, Intel Xeon)."]}